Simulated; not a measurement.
{"formula": "La2AmO5", "space_group": "C2/c", "property": "band gap", "method": {"name": "HSE06, without phonons or spin–orbit coupling", "program": "our DFT code", "known_error": "We have no test on such magnets, and in our tests on four magnetic dioxides of actinides HSE06 missed the measured gap by 0.3 eV on average."}, "notes": ["With americium this gap may depend on the code: in our one test, of its diiodide, VASP's was 0.4 eV narrower than our DFT code's.", "Spin–orbit coupling, which is left out, splits a partly filled f shell, and may change this gap markedly.", "The remaining notes are on the crystal's structure and ground state.", "Nearly all the compounds of Am from which the hull is built are copies of like elements' compounds, so a missing competing phase is likelier than usual.", "A partly filled 5f shell has several states in r²SCAN, and a calculation can end in one that is up to 0.1 eV per atom above the lowest, with another gap and another ranking of the magnetic orders. In our tests against measurement, r²SCAN bound trivalent americium too weakly, by about 0.8 eV for each Am atom, and tetravalent by 0.4. So it can make americium divalent where it really isn't.", "r²SCAN puts the filled 5f levels of americium too high and the empty ones too low, so the real gap may be much wider than r²SCAN's, as it was by 1.5 to 2 eV in our tests of three dioxides.", "r²SCAN can choose the wrong magnetic order, or give one to a crystal that really has none."], "caution": "The crystal's structure or ground state is in some doubt; see the notes after the results.", "structure": {"cell": {"a": 12.263, "b": 5.75, "c": 7.951, "beta": 110.34}, "sites": [["La", "8f", 0.1728, 0.4694, 0.3317], ["Am", "4a", 0, 0, 0], ["O", "4e", 0, 0.1858, 0.25], ["O", "8f", 0.137, 0.2394, 0.0265], ["O", "8f", 0.1598, 0.2533, 0.605]], "relaxed_in": "r²SCAN", "starting_structure": "a guess, made by putting other elements into another crystal's structure, with its cell estimated from like compounds, by learned potentials and a fit to DFT's volumes"}, "values": {"band_gap_eV": 2.66, "gap_type": "direct", "valence_top_at": "Γ", "conduction_bottom_at": "Γ", "least_direct_gap_eV": 2.66, "band_gap_with_spin_orbit_eV": null}, "ground_state": {"method": "r²SCAN", "program": "our DFT code", "energy_above_hull_meV_per_atom": 16, "band_gap_eV": 0.79, "band_gap_with_spin_orbit_eV": 0.69, "magnetic_order": "ferromagnetic"}, "notes_on_the_results": {"notes": ["Both edges belong to the majority spin.", "HSE06 with spin–orbit coupling isn't set up here for magnets. The change that the coupling makes in r²SCAN would leave a gap of 2.56 eV, but what it does to this partly filled shell there needn't hold in HSE06.", "The remaining notes are on the crystal's structure and ground state.", "The ground state's moments on americium are the spins alone, without the orbital moments that spin–orbit coupling brings. The real moments on americium, and their order, may be quite different, or they may vanish."]}, "run_times": {"this_property": ["Our DFT code, HSE06 single point with band energies, 2 runs (16 atoms, 30 k-points, bands at 7 k-points, spin-polarised): 6.9 to 7.2 min each on 16 vCPUs (Intel Xeon).", "Our DFT code, PBEsol+U single point, 2 runs (16 atoms, 12 k-points, spin-polarised): 23 to 34 s each on 4 vCPUs (Intel Xeon).", "Our DFT code, PBEsol+U search for the lowest filling of the orbitals (16 atoms, 12 k-points, spin-polarised, light settings): 99 s on 4 vCPUs (Intel Xeon).", "Together these used 3.9 vCPU-hours."]}}